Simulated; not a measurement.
{"molecule": "ZrCl3(NHMe)", "what": "How trichloro(methylamido)zirconium ionises, takes up an electron and breaks into ions, in the gas", "formula": "CH4Cl3NZr", "ligands": {"NHMe": "methylamido"}, "about": "Each species is calculated as one molecule in vacuum, in its lowest form found. Molecules are chosen to fill series, and some have never been made.", "series": ["The ions of MCl3(NHMe), in the gas", "The ions of Zr(NHMe)X3, in the gas", "The ions of ZrCl3X, in the gas", "The ions of ZrCl₄₋ₙ(NHMe)ₙ, in the gas", "Ions by the loss of Cl from MCl3(NHMe), in the gas", "Ions by the loss of X from Zr(NHMe)X3, in the gas", "Ions by the loss of Cl from ZrCl3X, in the gas", "Ions by the loss of NHMe from MCl3(NHMe), in the gas", "Ions by the loss of NHMe from Zr(NHMe)X3, in the gas", "Ions by the loss of X from ZrCl3X, in the gas"], "method": {"program": "PySCF 2.15.1, with density fitting. Our own code converges most of its orbitals, by direct minimisation, moves the atoms, and does some of its sums in a faster order.", "structures": "Relaxed in ωB97X-D3(BJ) and def2-TZVP (def2-SVP on C and H past 12 atoms), with core potentials beyond Kr, and with diffuse s and p functions for an anion. Differences of its forces gave the harmonic vibrations. Hirshfeld's charges and spins rest on spherical, spin-restricted Hartree–Fock atoms in their ground configurations, with fractional fillings.", "search": "A neutral's shapes, conformers and spins were searched with the learned potential OrbMol-v2, and then with DFT. Each ion was relaxed in its likely spins, first in def2-SVP, from the neutral's structure, from forms that the potential proposed and, with up to 8 atoms, from stretched and bent ones. It's the lowest form that any start reached, even if its bonds changed. Other isomers weren't searched for, and may lie lower.", "energies": "Differences of single points on those structures, with all electrons and scalar relativity (X2C), in x2c-TZVPPall with diffuse s, p and d functions (on H, x2c-TZVPall with a diffuse s). Each electronic state is the lowest found in ωB97X-D3(BJ), and the other methods start from it. Open shells are unrestricted, and so is a singlet where that was found to lower it. The main method is ωB97M-V, whose VV10 term is added after convergence, and B2GP-PLYP is a double hybrid. Each species has the spin that is lowest in ωB97M-V, unless all three other functionals put another lower. PBE0, and r²SCAN more so, tend to spread a hole or an extra electron too widely, which makes such ions too stable. An anion counts only if it holds its electron, in ωB97M-V and at its own structure, since the energy of one that doesn't depends on the basis.", "CCSD(T)": "On BHandHLYP's determinant of the same state, in x2c-QZVPPall with diffuse s to f functions (on H, x2c-TZVPPall with diffuse s and p). The empty orbitals are cut to the natural ones with fillings over about 10⁻⁴, and MP2 adds the rest. The valence is correlated, with the outer core of groups 1 to 12 and the filled d shell of groups 13 and 14. It isn't extrapolated to a complete basis.", "shared_terms": "Every method's value includes the same spin–orbit shift, from two-component X2C with Boettger's screening, in a split-valence basis, with 30% exact and 70% non-collinear Slater exchange, whose spin part is scaled where a transition metal's spin would otherwise change. In tests that scaling itself lowered a state by up to 0.14 eV (2% of an ionisation energy), and which states had it isn't recorded. The shift can also miss much of a degenerate level's lowering, which matters most in small radicals of heavy metals. Adiabatic values and thresholds are for 0 K, with the same unscaled zero-point energies. Vertical ones have none. An affinity is positive where the anion lies below the neutral.", "neutrals_whose_search_was_refined_in_PBE0-D3(BJ)_in_dft": ["ZrCl3(NHMe)", "ZrCl3", "NHMe"]}, "checks_against_measurements": ["On 24 measured vertical ionisation energies of transition metals' compounds (d⁰ and d¹⁰ halides and oxides, metallocenes and two carbonyls), ωB97M-V is off by a mean of 0.22 eV (2.3%), which passes the limit of 5% that was set beforehand, as do its trends. It had no case like this one, so this counts as unchecked.", "On 23 measured adiabatic ionisation energies of transition metals' compounds (small oxides, carbonyls, Cp compounds and three monofluorides), ωB97M-V is off by a mean of 0.22 eV (2.9%), which passes the limit of 5% that was set beforehand, as do its trends. It had no case like this one, so this counts as unchecked.", "On 36 measured adiabatic electron affinities of transition metals' compounds (mostly oxides and carbonyls, with only two halides), ωB97M-V is off by a mean of 0.20 eV (9.8%), which passes the limit of 12% that was set beforehand, as do its trends. It had no case like this one, so this counts as unchecked.", "On 14 measured vertical detachment energies (two thirds of them of metal halides' closed-shell anions), ωB97M-V is off by a mean of 0.13 eV (2.7%), but that is too few to judge. It gave no value for 1 more. Its mean signed error is -2.0%, and its largest is 0.22 eV. Its differences between related molecules are 17% off, and 5 of the 5 that are clearly not zero have the right sign. The other methods' mean errors are PBE0-D3(BJ) 11.1% on 14, r²SCAN-D4 15.0% on 14, B2GP-PLYP-D3(BJ) 5.4% on 14, CCSD(T) 1.2% on 14.", "On 16 measured thresholds of dissociative ionisation (of halomethanes, three hydrides and three carbonyls), ωB97M-V is off by a mean of 0.25 eV (2.1%), which passes the limit of 3% that was set beforehand, as do its trends. It had no case like this one, so this counts as unchecked.", "Vertical affinities and the other thresholds have no check of their own."], "check_of_the_search": "120 of these molecules, of up to 25 atoms, were drawn at random and calculated again from other starts, with twice the search. Of 63 main-group ones, 59 kept their ionisation energies and adiabatic affinity within 0.05 eV (about 0.5% of an ionisation energy), and in 1 a value changed by over 0.2 eV or only one search found the ion. Of 57 with a transition metal, 54 kept their ionisation energies and adiabatic affinity within 0.05 eV (about 0.5% of an ionisation energy), and in none a value changed by over 0.2 eV or only one search found the ion.", "check_in_a_second_code": "Psi4 1.11 repeated ωB97M-V's single points for 56 small molecules drawn at random, from its own first guess and with no search for the electronic state. Of 99 adiabatic ionisation energies and affinities, 88 agree within 0.02 eV (about 0.2% of an ionisation energy, or 1% of an affinity), and 9 differ by over 0.1 eV. In 8 of those Psi4's total energies are the higher, as they would be if it stopped in a higher state. The median difference is 0.3 meV. ", "doubts": ["Some of these results are doubtful; see the notes after them."], "ionisation": {"vertical_ionisation_energy": {"eV": {"ωB97M-V": 9.75, "PBE0-D3(BJ)": 9.55, "r²SCAN-D4": 9.39, "B2GP-PLYP-D3(BJ)": 9.75, "CCSD(T)": 9.84}, "agreement": "They agree on its sign, and span 0.45 eV (5% of ωB97M-V's).", "of_which_eV": {"spin–orbit": 0.0}}, "adiabatic_ionisation_energy": {"eV": {"ωB97M-V": 9.02, "PBE0-D3(BJ)": 8.88, "r²SCAN-D4": 8.79, "B2GP-PLYP-D3(BJ)": 9.03, "CCSD(T)": 9.11}, "agreement": "They agree on its sign, and span 0.32 eV (4% of ωB97M-V's).", "of_which_eV": {"zero-point": -0.04, "spin–orbit": 0.0}}, "the_ion's_relaxation_from_the_neutral's_structure_in_ωB97M-V_eV": -0.69, "the_orbital_that_is_emptied_in_ωB97M-V": {"percent_on": {"N 2p": 69, "Cl 3p": 9, "H 1s": 9, "Zr 4d": 8}, "rms_radius_Å": 1.6, "without_that_electron_it_is_a": "doublet"}}, "attachment": {"vertical_electron_affinity": {"eV": {"ωB97M-V": 0.51, "PBE0-D3(BJ)": 0.53, "r²SCAN-D4": 0.48, "B2GP-PLYP-D3(BJ)": 0.36, "CCSD(T)": 0.41}, "agreement": "They agree on its sign, and span 0.17 eV (33% of ωB97M-V's).", "of_which_eV": {"spin–orbit": 0.0}}, "adiabatic_electron_affinity": {"eV": {"ωB97M-V": 1.06, "PBE0-D3(BJ)": 0.99, "r²SCAN-D4": 0.94, "B2GP-PLYP-D3(BJ)": 0.91, "CCSD(T)": 0.96}, "agreement": "They agree on its sign, and span 0.15 eV (14% of ωB97M-V's).", "of_which_eV": {"zero-point": 0.04, "spin–orbit": 0.0}}, "anion's_vertical_detachment_energy": {"eV": {"ωB97M-V": 1.62, "PBE0-D3(BJ)": 1.57, "r²SCAN-D4": 1.46, "B2GP-PLYP-D3(BJ)": 1.47, "CCSD(T)": 1.52}, "agreement": "They agree on its sign, and span 0.16 eV (10% of ωB97M-V's).", "of_which_eV": {"spin–orbit": 0.0}}, "the_ion's_relaxation_from_the_neutral's_structure_in_ωB97M-V_eV": -0.51, "the_extra_electron's_orbital_in_the_relaxed_anion_in_ωB97M-V": {"percent_on": {"Zr 4d": 74, "Cl 3p": 10, "Zr 5s": 7, "beyond the free atoms' filled and partly filled shells": 7}, "rms_radius_Å": 1.6, "without_that_electron_it_is_a": "singlet"}}, "breaking": {"a_threshold_is": "The least energy that an electron has to bring, for two parts at rest in their lowest forms. An ion can appear later than that, since no barrier or rate of breaking is calculated, and attachment happens only at the molecule's resonances, which aren't calculated either. A negative threshold means that the step gives out energy. To break a bond into neutrals or an ion pair, an electron usually has to excite the molecule first, which can take several eV more than the energy given. Only the breaks that are listed were calculated, and another, such as one within a ligand or the loss of H2 or HX, may need less.", "breaks": [{"parts": [{"species": "ZrCl2(NHMe)", "name": "dichloro(methylamido)zirconium", "spins": {"ZrCl2(NHMe)": "doublet", "ZrCl2(NHMe)⁺": "singlet", "ZrCl2(NHMe)⁻": "singlet"}, "in_ωB97M-V_eV": {"adiabatic ionisation energy": 6.95, "adiabatic electron affinity": 0.87}}, {"species": "Cl", "name": "chlorine atom", "spins": {"Cl": "doublet", "Cl⁺": "triplet", "Cl⁻": "singlet"}, "in_ωB97M-V_eV": {"adiabatic ionisation energy": 12.99, "adiabatic electron affinity": 3.59}}], "thresholds": [{"bond dissociation energy at 0 K": "ZrCl3(NHMe) → ZrCl2(NHMe) + Cl", "eV": {"ωB97M-V": 4.99, "PBE0-D3(BJ)": 4.95, "r²SCAN-D4": 5.01, "B2GP-PLYP-D3(BJ)": 5.05, "CCSD(T)": 4.99}, "agreement": "They agree on its sign, and span 0.10 eV (2% of ωB97M-V's).", "of_which_eV": {"zero-point": -0.04, "spin–orbit": -0.04}}, {"dissociative ionisation": "e⁻ + ZrCl3(NHMe) → ZrCl2(NHMe)⁺ + Cl + 2 e⁻", "eV": {"ωB97M-V": 11.93, "PBE0-D3(BJ)": 11.86, "r²SCAN-D4": 11.9, "B2GP-PLYP-D3(BJ)": 11.93, "CCSD(T)": 11.94}, "agreement": "They agree on its sign, and span 0.08 eV (1% of ωB97M-V's).", "of_which_eV": {"zero-point": -0.02, "spin–orbit": -0.04}, "dissociation_energy_of_ZrCl3(NHMe)⁺_into_these_in_ωB97M-V_eV": 2.92}, {"dissociative ionisation": "e⁻ + ZrCl3(NHMe) → ZrCl2(NHMe) + Cl⁺ + 2 e⁻", "eV": {"ωB97M-V": 17.98, "PBE0-D3(BJ)": 17.93, "r²SCAN-D4": 18.04, "B2GP-PLYP-D3(BJ)": 17.93, "CCSD(T)": 17.89}, "agreement": "They agree on its sign, and span 0.15 eV (1% of ωB97M-V's).", "of_which_eV": {"zero-point": -0.04, "spin–orbit": -0.01}, "dissociation_energy_of_ZrCl3(NHMe)⁺_into_these_in_ωB97M-V_eV": 8.96}, {"dissociative attachment": "e⁻ + ZrCl3(NHMe) → ZrCl2(NHMe)⁻ + Cl", "eV": {"ωB97M-V": 4.11, "PBE0-D3(BJ)": 4.24, "r²SCAN-D4": 4.35, "B2GP-PLYP-D3(BJ)": 4.19, "CCSD(T)": 4.01}, "agreement": "They agree on its sign, and span 0.34 eV (8% of ωB97M-V's).", "of_which_eV": {"zero-point": -0.1, "spin–orbit": -0.04}, "dissociation_energy_of_ZrCl3(NHMe)⁻_into_these_in_ωB97M-V_eV": 5.18}, {"dissociative attachment": "e⁻ + ZrCl3(NHMe) → ZrCl2(NHMe) + Cl⁻", "eV": {"ωB97M-V": 1.4, "PBE0-D3(BJ)": 1.43, "r²SCAN-D4": 1.44, "B2GP-PLYP-D3(BJ)": 1.54, "CCSD(T)": 1.47}, "agreement": "They agree on its sign, and span 0.14 eV (10% of ωB97M-V's).", "of_which_eV": {"zero-point": -0.04, "spin–orbit": 0.0}, "dissociation_energy_of_ZrCl3(NHMe)⁻_into_these_in_ωB97M-V_eV": 2.47}, {"ion pair": "e⁻ + ZrCl3(NHMe) → ZrCl2(NHMe)⁺ + Cl⁻ + e⁻", "eV": {"ωB97M-V": 8.35, "PBE0-D3(BJ)": 8.34, "r²SCAN-D4": 8.33, "B2GP-PLYP-D3(BJ)": 8.42, "CCSD(T)": 8.42}, "agreement": "They agree on its sign, and span 0.09 eV (1% of ωB97M-V's).", "of_which_eV": {"zero-point": -0.02, "spin–orbit": 0.0}}]}, {"parts": [{"species": "ZrCl3", "name": "zirconium trichloride", "spins": {"ZrCl3": "doublet", "ZrCl3⁺": "singlet", "ZrCl3⁻": "singlet"}, "in_ωB97M-V_eV": {"adiabatic ionisation energy": 7.89, "adiabatic electron affinity": 1.42}}, {"species": "NHMe", "name": "methylaminyl radical", "spins": {"NHMe": "doublet", "NHMe⁺": "singlet", "NHMe⁻": "singlet"}, "in_ωB97M-V_eV": {"adiabatic ionisation energy, to NHMe⁺ (rearranged)": 5.94, "adiabatic electron affinity": 0.39}, "notes": ["NHMe⁺ has 1 stretched or broken C–H bond (2.00 Å) and 1 new N–H contact at a bonding distance (1.02 Å).", "In the search's def2-SVP, the lowest form with the neutral's bonds is a triplet 3.9 eV higher, which may not be a minimum."]}], "thresholds": [{"bond dissociation energy at 0 K": "ZrCl3(NHMe) → ZrCl3 + NHMe", "eV": {"ωB97M-V": 4.01, "PBE0-D3(BJ)": 3.94, "r²SCAN-D4": 3.88, "B2GP-PLYP-D3(BJ)": 4.13, "CCSD(T)": 4.11}, "agreement": "They agree on its sign, and span 0.25 eV (6% of ωB97M-V's).", "of_which_eV": {"zero-point": -0.14, "spin–orbit": 0.0}}, {"dissociative ionisation": "e⁻ + ZrCl3(NHMe) → ZrCl3⁺ + NHMe + 2 e⁻", "eV": {"ωB97M-V": 11.89, "PBE0-D3(BJ)": 11.75, "r²SCAN-D4": 11.65, "B2GP-PLYP-D3(BJ)": 11.95, "CCSD(T)": 11.99}, "agreement": "They agree on its sign, and span 0.34 eV (3% of ωB97M-V's).", "of_which_eV": {"zero-point": -0.12, "spin–orbit": 0.0}, "dissociation_energy_of_ZrCl3(NHMe)⁺_into_these_in_ωB97M-V_eV": 2.88}, {"dissociative ionisation": "e⁻ + ZrCl3(NHMe) → ZrCl3 + NHMe⁺ (rearranged) + 2 e⁻", "eV": {"ωB97M-V": 9.95, "PBE0-D3(BJ)": 10.03, "r²SCAN-D4": 10.07, "B2GP-PLYP-D3(BJ)": 10.08, "CCSD(T)": 10.07}, "agreement": "They agree on its sign, and span 0.13 eV (1% of ωB97M-V's).", "of_which_eV": {"zero-point": 0.01, "spin–orbit": 0.0}, "dissociation_energy_of_ZrCl3(NHMe)⁺_into_these_in_ωB97M-V_eV": 0.93}, {"dissociative attachment": "e⁻ + ZrCl3(NHMe) → ZrCl3⁻ + NHMe", "eV": {"ωB97M-V": 2.59, "PBE0-D3(BJ)": 2.65, "r²SCAN-D4": 2.59, "B2GP-PLYP-D3(BJ)": 2.83, "CCSD(T)": 2.66}, "agreement": "They agree on its sign, and span 0.24 eV (9% of ωB97M-V's).", "of_which_eV": {"zero-point": -0.16, "spin–orbit": 0.0}, "dissociation_energy_of_ZrCl3(NHMe)⁻_into_these_in_ωB97M-V_eV": 3.65}, {"dissociative attachment": "e⁻ + ZrCl3(NHMe) → ZrCl3 + NHMe⁻", "eV": {"ωB97M-V": 3.62, "PBE0-D3(BJ)": 3.67, "r²SCAN-D4": 3.63, "B2GP-PLYP-D3(BJ)": 3.77, "CCSD(T)": 3.67}, "agreement": "They agree on its sign, and span 0.15 eV (4% of ωB97M-V's).", "of_which_eV": {"zero-point": -0.19, "spin–orbit": 0.0}, "dissociation_energy_of_ZrCl3(NHMe)⁻_into_these_in_ωB97M-V_eV": 4.68}, {"ion pair": "e⁻ + ZrCl3(NHMe) → ZrCl3⁻ + NHMe⁺ (rearranged) + e⁻", "eV": {"ωB97M-V": 8.53, "PBE0-D3(BJ)": 8.74, "r²SCAN-D4": 8.79, "B2GP-PLYP-D3(BJ)": 8.78, "CCSD(T)": 8.61}, "agreement": "They agree on its sign, and span 0.26 eV (3% of ωB97M-V's).", "of_which_eV": {"zero-point": -0.01, "spin–orbit": 0.0}}]}], "notes": ["In ωB97M-V the lowest dissociative ionisation here is e⁻ + ZrCl3(NHMe) → ZrCl3 + NHMe⁺ (rearranged) + 2 e⁻, at 9.95 eV. It's the lowest in the other methods too.", "Of the thresholds given, the lowest whose ion keeps its own bonds is e⁻ + ZrCl3(NHMe) → ZrCl3⁺ + NHMe + 2 e⁻, at 11.89 eV.", "In ωB97M-V the lowest dissociative attachment here is e⁻ + ZrCl3(NHMe) → ZrCl2(NHMe) + Cl⁻, at 1.40 eV. It's the lowest in the other methods too."]}, "structures": [{"species": "ZrCl3(NHMe)", "spin": "singlet", "in_ωB97X-D3(BJ)": {"parts": [{"part": "Zr", "count": 1, "Hirshfeld_charge_e": 0.65}, {"part": "Cl", "count": 1, "distances_Å": {"Zr–Cl": 2.333}, "Hirshfeld_charge_e": -0.19}, {"part": "Cl", "count": 2, "distances_Å": {"Zr–Cl": 2.346}, "Hirshfeld_charge_e": -0.2}, {"part": "NHMe", "count": 1, "distances_Å": {"Zr–N": 1.976}, "Hirshfeld_charge_e": -0.06}], "angles_degrees": {"Cl–Zr–Cl": [109, 113], "Cl–Zr–N": [107]}, "zero_point_energy_eV": 1.568, "atoms_Å": "Zr 0.000 0.000 0.000; Cl -0.507 2.053 -0.986; Cl 0.742 0.201 2.216; Cl 1.579 -1.238 -1.214; C -1.595 -2.404 0.619; N -1.665 -1.062 0.045; H -0.571 -2.616 0.947; H -1.861 -3.170 -0.115; H -2.240 -2.501 1.497; H -2.589 -0.808 -0.278"}}, {"species": "ZrCl3(NHMe)⁺", "spin": "doublet", "⟨S²⟩_in_ωB97M-V": 0.75, "starts_relaxed": {"by the learned potential": 20, "by DFT": 3}, "in_ωB97X-D3(BJ)": {"parts": [{"part": "Zr", "count": 1, "Hirshfeld_charge_e": 0.78, "Hirshfeld_spin": 0.03}, {"part": "Cl", "count": 3, "distances_Å": {"Zr–Cl": 2.28}, "Hirshfeld_charge_e": -0.08, "Hirshfeld_spin": 0.0}, {"part": "NHMe", "count": 1, "distances_Å": {"Zr–N": 2.23}, "Hirshfeld_charge_e": 0.46, "Hirshfeld_spin": 0.94}], "angles_degrees": {"Cl–Zr–Cl": [114, 116], "Cl–Zr–N": [101, 102, 105]}, "zero_point_energy_eV": 1.526, "atoms_Å": "Zr 0.000 0.000 0.000; Cl -0.704 1.941 -0.966; Cl 0.610 0.147 2.193; Cl 1.385 -1.290 -1.274; C -1.833 -2.600 0.671; N -1.818 -1.287 0.111; H -0.860 -2.884 1.069; H -2.152 -3.316 -0.104; H -2.604 -2.654 1.456; H -2.735 -1.007 -0.244"}}, {"species": "ZrCl3(NHMe)⁻", "spin": "doublet", "⟨S²⟩_in_ωB97M-V": 0.75, "starts_relaxed": {"by the learned potential": 20, "by DFT": 3}, "in_ωB97X-D3(BJ)": {"parts": [{"part": "Zr", "count": 1, "Hirshfeld_charge_e": 0.37, "Hirshfeld_spin": 0.83}, {"part": "Cl", "count": 1, "distances_Å": {"Zr–Cl": 2.449}, "Hirshfeld_charge_e": -0.36, "Hirshfeld_spin": 0.04}, {"part": "Cl", "count": 2, "distances_Å": {"Zr–Cl": 2.459}, "Hirshfeld_charge_e": -0.36, "Hirshfeld_spin": 0.04}, {"part": "NHMe", "count": 1, "distances_Å": {"Zr–N": 2.049}, "Hirshfeld_charge_e": -0.27, "Hirshfeld_spin": 0.05}], "angles_degrees": {"Cl–Zr–Cl": [103, 128], "Cl–Zr–N": [100, 127]}, "zero_point_energy_eV": 1.523, "atoms_Å": "Zr 0.000 0.000 0.000; Cl 0.164 2.268 -0.908; Cl 0.415 0.339 2.399; Cl 1.337 -1.329 -1.580; C -1.523 -2.476 0.688; N -1.686 -1.160 0.096; H -0.475 -2.620 0.987; H -1.755 -3.294 -0.010; H -2.122 -2.616 1.599; H -2.636 -0.988 -0.196"}}], "notes_on_the_results": {"doubts": ["The methods disagree on the spin of ZrCl3⁻: the triplet is lower in PBE0-D3(BJ), by up to 0.02 eV. The relaxed ZrCl3⁻ is taken as the singlet in every method.", "In the reference determinant of B2GP-PLYP-D3(BJ), ZrCl3⁻ is a mixture of spins (⟨S²⟩ is 0.62, against 0.00 for a pure singlet), which makes B2GP-PLYP-D3(BJ) less sure."]}, "run_times": ["ωB97X-D3(BJ) relaxations of a neutral species, with its vibrations, and its single points in four functionals and with spin–orbit coupling, and its ions at that structure, its Hartree–Fock orbitals and its dipole in small fields, in PySCF, 2 runs (9 to 10 atoms): 583 to 625 s each on 8 vCPUs (AMD EPYC).", "CCSD(T) in a quadruple-zeta basis, in PySCF, 18 runs (4 to 10 atoms): 79 to 7,092 s each on 16 vCPUs (AMD EPYC, Intel Xeon).", "search over the ions' shapes, conformers and spins, with the learned potential OrbMol-v2, 4 runs (4 to 10 atoms): 20 to 53 s each on 4 vCPUs (AMD EPYC).", "ωB97X-D3(BJ) relaxations of a cation, with its vibrations, and its single points in four functionals and with spin–orbit coupling, in PySCF, 2 runs (9 to 10 atoms): 372 to 594 s each on 8 vCPUs (AMD EPYC).", "ωB97X-D3(BJ) relaxations of an anion, with its vibrations, and its single points in four functionals and with spin–orbit coupling, in PySCF, 2 runs (9 to 10 atoms): 690 to 1,078 s each on 8 vCPUs (AMD EPYC, Intel Xeon).", "search over shapes, conformers and spins, with the learned potential OrbMol-v2 (9 atoms): 17 s on 4 vCPUs (AMD EPYC).", "ωB97X-D3(BJ) relaxations of a neutral species, with its vibrations, and its single points in four functionals and with spin–orbit coupling, and its ions at that structure, its Hartree–Fock orbitals and its dipole in small fields, in PySCF, 3 runs (1 to 6 atoms): 20 to 479 s each on 4 vCPUs (AMD EPYC).", "CCSD(T) in a quadruple-zeta basis, in PySCF, 6 runs (1 to 6 atoms): 6 to 38 s each on 4 vCPUs (AMD EPYC).", "ωB97X-D3(BJ) relaxations of a cation, with its vibrations, and its single points in four functionals and with spin–orbit coupling, in PySCF, 3 runs (1 to 6 atoms): 14 to 255 s each on 4 vCPUs (AMD EPYC).", "ωB97X-D3(BJ) relaxations of an anion, with its vibrations, and its single points in four functionals and with spin–orbit coupling, in PySCF, 3 runs (1 to 6 atoms): 13 to 1,141 s each on 4 vCPUs (AMD EPYC)."]}